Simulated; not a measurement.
{"material": "ErZn₁₂ on CdZnTe₂(001)", "family": "metallic compounds on III–V and II–VI semiconductors", "design": {"semiconductor": "CdZnTe2", "face": "(001)", "contact": "ErZn12"}, "name": "ErZn₁₂ on CdZnTe₂(001)", "semiconductor": "CdZnTe2", "semiconductor_face": "(001)", "contact": "ErZn12", "contact_structure": "relaxed from COD 1524775", "contact_space_group": "I4/mmm", "spin": "none, so any magnetic order is left out", "terminating_element": null, "segregated_element": null, "method": "Periodic cells of alternating semiconductor and contact, each with two interfaces and its own orientation of the contact, which takes the strain. The learned potential PET-MAD chose each cell's endings and arrangement. Our DFT code then relaxed all but the semiconductor's middle in r²SCAN (PAW, 480 eV). A barrier joins r²SCAN's Fermi level to the bulk's HSE06 band edges through the electrostatic potential in that middle, with spin–orbit coupling in the valence edge. It and the interface energy are means of the cell's two interfaces. The interface energy is against the bulk semiconductor and the strained contact, whose strain energy is the learned potential's, at the chemical potentials given, which are in the middle of any range that is left free, and against the pure element for any added atoms. That with no reservoir has each cell at the potentials that favour it least, of those that the two crystals allow with the difference between the two mixed elements held as given. A relaxation has settled once its forces are under 0.12 eV/Å and the next step promises under 0.03 eV, or once they are under 0.35 eV/Å and two steps have gained under 0.03 eV.", "check_against_measurements": {"summary": "This method failed its comparison with measurements on such contacts. Against 47 published barriers of cleanly laid contacts on III–V crystals, nearly all pure metals and two on an antimony-covered face, it was 0.30 eV off (root mean square), and 0.19 eV too low on average. The difference between two contacts on one crystal was 0.22 eV off, which is worse than the 0.17 eV of predicting none, though the difference between two semiconductors under one metal did beat that. These compounds, the ordered alloys and interface energies are unchecked. So these values are this method's, and aren't known to be a real contact's.", "properties": {}}, "known_limit": "Where our DFT code holds a lanthanide's 4f shell in the core, it uses pslibrary's PAW files with an added f projector. That projector was set by agreement with VASP, so a repeat in VASP isn't wholly independent.", "notes": ["the 4f electrons of Er are held in the core, as for a trivalent atom", "every interface is clean and at 0 K; the search lets the outer 3 to 4 Å of each crystal mix, which for a reactive metal can take up most or all of the contact, as that may be only 11 Å thick", "the search is short and can miss the lowest arrangement, and the barriers have no image lowering or band bending", "the k-mesh is shifted to leave out the zone's centre, so states at a band's very edge aren't sampled; a negative barrier means that the Fermi level lies in the band, and its size is rough", "VASP supplied the band edges' small steps from the k-mesh to the true extrema, and the spin–orbit shift", "the learned potential was given Y in place of Er", "the two mixed elements' chemical potentials differ as the energies of formation of CdTe and ZnTe do, or as nearly as the contact allows", "CdZnTe₂ is an ordered crystal, which stands for the alloy with equal parts", "a parent compound's calculated gap is 0.2 to 0.4 eV too narrow, so this crystal's is probably narrower than the real alloy's", "the comparison with measurements above has no II–VI crystal; in a separate one, electron barriers on ZnS, ZnTe and CdTe were nearly 0.4 eV too low"], "caution": "Some of these results are doubtful; see the notes after them.", "electron_barrier_eV": 0.53, "hole_barrier_eV": 0.95, "hse06_band_gap_eV": 1.48, "interface_energy_J_per_m2": 0.69, "interface_energy_with_no_reservoir_J_per_m2": 1.41, "values_are": "means over the cells", "cells_without_a_result": 0, "barrier_standard_error_eV": 0.31, "barrier_standard_error_is": "from the difference between a cell's two interfaces", "chemical_potentials_against_the_elements_eV": {"Cd": -0.11, "Zn": -0.11, "Te": -1.0, "Er": -1.35}, "cells": [{"contact_face": "(110)", "contact_strains_percent": [1.5, -6.6], "area_angstrom2": 59.9, "formula": "Cd12Er8Te27Zn64", "electron_barrier_eV": 0.63, "hole_barrier_eV": 0.84, "interface_energy_J_per_m2": 0.67, "rough_electron_barriers_at_the_semiconductors_upper_and_lower_faces_from_the_field_in_its_middle_eV": [0.58, 0.69], "k_mesh": [4, 4, 1], "largest_force_eV_per_angstrom": 0.051, "relaxation_settled": true, "thickest_mixed_layer_angstrom": 1.4, "contact_atoms": 60, "contact_atoms_over_3.6_angstrom_from_the_semiconductors": 44, "structure_from_the_learned_potential": {"lattice_angstrom": [[4.468, 4.468, 0.0], [-8.936, 4.468, 0.0], [3.771, -0.261, 43.579]], "species": ["Zn", "Zn", "Zn", "Zn", "Zn", "Zn", "Zn", "Zn", "Zn", "Zn", "Zn", "Zn", "Er", "Zn", "Zn", "Er", "Zn", "Zn", "Cd", "Te", "Te", "Er", "Te", "Cd", "Cd", "Te", "Te", "Te", "Zn", "Zn", "Zn", "Te", "Te", "Te", "Cd", "Cd", "Cd", "Te", "Te", "Te", "Zn", "Zn", "Zn", "Te", "Te", "Te", "Cd", "Cd", "Cd", "Te", "Te", "Te", "Zn", "Zn", "Zn", "Te", "Te", "Te", "Cd", "Cd", "Cd", "Te", "Te", "Te", "Zn", "Zn", "Te", "Te", "Te", "Er", "Zn", "Zn", "Zn", "Er", "Zn", "Zn", "Er", "Zn", "Zn", "Zn", "Zn", "Zn", "Zn", "Zn", "Zn", "Zn", "Zn", "Zn", "Zn", "Zn", "Zn", "Zn", "Zn", "Zn", "Zn", "Zn", "Zn", "Er", "Er", "Zn", "Zn", "Zn", "Zn", "Zn", "Zn", "Zn", "Zn", "Zn", "Zn", "Zn", "Zn"], "cartesian_positions_angstrom": [[-5.307, 4.137, -18.579], [-7.536, 5.319, -18.56], [-3.055, 3.076, -18.534], [-0.808, 1.998, -18.506], [-5.474, 6.632, -17.738], [-2.864, 7.258, -17.703], [1.615, 5.096, -17.611], [-1.115, 4.494, -17.489], [4.126, 4.613, -16.767], [-3.672, 4.776, -16.721], [0.867, 2.618, -16.671], [-4.716, 2.456, -16.682], [-6.526, 4.747, -15.502], [-4.229, 6.918, -15.48], [0.359, 4.789, -15.32], [-1.808, 2.422, -15.308], [-2.042, 5.866, -15.175], [2.542, 3.503, -15.072], [-4.562, 2.656, -13.648], [-2.146, 4.202, -12.772], [2.75, 4.504, -12.575], [-3.996, 6.746, -12.521], [-6.42, 4.608, -12.466], [-2.36, 2.182, -10.68], [2.136, 2.42, -10.64], [-4.284, 6.686, -9.401], [-0.314, 6.686, -9.418], [-0.078, 2.271, -9.105], [-4.457, 4.38, -7.912], [0.02, -0.082, -7.809], [-0.006, 4.642, -7.796], [-6.702, 4.468, -6.376], [2.234, 4.468, -6.376], [-2.234, 4.468, -6.376], [-2.234, 6.702, -4.653], [-6.702, 6.702, -4.653], [-2.234, 2.234, -4.653], [-4.468, 2.234, -2.929], [-4.468, 6.702, -2.929], [0.0, 2.234, -2.929], [-4.468, 4.468, -1.464], [0.0, 0.0, -1.464], [0.0, 4.468, -1.464], [-6.702, 4.468, 0.0], [2.234, 4.468, 0.0], [-2.234, 4.468, 0.0], [-2.234, 6.702, 1.724], [-6.702, 6.702, 1.724], [-2.234, 2.234, 1.724], [-4.468, 2.234, 3.447], [-4.468, 6.702, 3.447], [0.0, 2.234, 3.447], [-4.468, 4.468, 4.912], [0.0, 0.0, 4.912], [0.0, 4.468, 4.912], [-6.702, 4.468, 6.376], [2.234, 4.468, 6.376], [-2.234, 4.468, 6.376], [-2.277, 6.7, 8.06], [-6.839, 6.718, 8.128], [-2.037, 2.245, 8.084], [0.035, 6.611, 9.683], [0.005, 2.007, 9.961], [-4.484, 6.712, 9.836], [-0.006, 4.352, 11.0], [-4.521, 4.346, 10.996], [-2.272, 4.507, 12.588], [2.14, 4.29, 12.81], [-6.454, 4.707, 12.892], [-4.181, 7.02, 12.862], [-0.024, 4.536, 14.342], [-2.369, 1.939, 14.478], [-2.561, 7.795, 15.339], [1.784, 2.133, 15.362], [4.026, 4.455, 15.415], [-0.24, 6.786, 15.471], [-2.64, 4.626, 15.626], [-1.053, 2.14, 16.64], [-4.434, 6.768, 16.668], [0.319, 4.602, 16.84], [-5.406, 4.37, 16.868], [2.748, 4.108, 17.639], [-7.962, 4.723, 17.644], [-1.606, 6.413, 17.784], [-3.479, 2.544, 17.781], [0.692, 2.72, 18.52], [-1.488, 3.896, 18.584], [-3.712, 5.107, 18.611], [-5.979, 6.134, 18.646], [-4.022, 7.572, 19.561], [0.492, 5.256, 19.59], [-1.311, 1.395, 19.538], [-5.745, 3.69, 19.591], [2.325, 3.437, 20.382], [-2.111, 5.666, 20.436], [-7.643, 5.523, 20.416], [-3.14, 3.299, 20.422], [-4.874, 5.626, 21.828], [-0.404, 3.335, 21.815], [-0.402, 6.727, 21.81], [4.056, 4.469, 21.835], [-2.633, 7.85, 21.832], [1.825, 5.58, 21.827], [-3.158, 3.287, 23.208], [-7.618, 5.525, 23.252], [-2.116, 5.664, 23.207], [2.336, 3.428, 23.227], [-5.755, 3.694, 24.068], [-1.275, 1.379, 24.108], [-3.969, 7.556, 24.121], [0.487, 5.261, 24.066]]}, "structure_relaxed_in_r2scan": {"lattice_angstrom": [[4.468, 4.468, 0.0], [-8.936, 4.468, 0.0], [3.873, -0.283, 43.463]], "species": ["Zn", "Zn", "Zn", "Zn", "Zn", "Zn", "Zn", "Zn", "Zn", "Zn", "Zn", "Zn", "Er", "Zn", "Zn", "Er", "Zn", "Zn", "Cd", "Te", "Te", "Er", "Te", "Cd", "Cd", "Te", "Te", "Te", "Zn", "Zn", "Zn", "Te", "Te", "Te", "Cd", "Cd", "Cd", "Te", "Te", "Te", "Zn", "Zn", "Zn", "Te", "Te", "Te", "Cd", "Cd", "Cd", "Te", "Te", "Te", "Zn", "Zn", "Zn", "Te", "Te", "Te", "Cd", "Cd", "Cd", "Te", "Te", "Te", "Zn", "Zn", "Te", "Te", "Te", "Er", "Zn", "Zn", "Zn", "Er", "Zn", "Zn", "Er", "Zn", "Zn", "Zn", "Zn", "Zn", "Zn", "Zn", "Zn", "Zn", "Zn", "Zn", "Zn", "Zn", "Zn", "Zn", "Zn", "Zn", "Zn", "Zn", "Zn", "Er", "Er", "Zn", "Zn", "Zn", "Zn", "Zn", "Zn", "Zn", "Zn", "Zn", "Zn", "Zn", "Zn"], "cartesian_positions_angstrom": [[-5.388, 4.171, -18.578], [-7.618, 5.356, -18.519], [-3.162, 3.047, -18.472], [-0.891, 2.034, -18.439], [-5.627, 6.708, -17.635], [-2.941, 7.273, -17.646], [1.643, 5.025, -17.545], [-1.211, 4.54, -17.456], [4.13, 4.65, -16.7], [-3.797, 4.788, -16.713], [0.757, 2.602, -16.593], [-4.837, 2.483, -16.643], [-6.543, 4.746, -15.452], [-4.307, 6.945, -15.432], [0.325, 4.831, -15.334], [-1.961, 2.506, -15.342], [-2.147, 5.883, -15.241], [2.472, 3.522, -15.027], [-4.483, 2.436, -13.561], [-1.922, 4.342, -12.844], [2.884, 4.473, -12.536], [-3.945, 6.718, -12.531], [-6.258, 4.488, -12.456], [-2.336, 2.222, -10.781], [2.164, 2.4, -10.678], [-4.263, 6.672, -9.397], [-0.26, 6.692, -9.425], [-0.069, 2.267, -9.14], [-4.454, 4.382, -7.913], [0.017, -0.084, -7.832], [0.006, 4.635, -7.817], [-6.702, 4.468, -6.376], [2.234, 4.468, -6.376], [-2.234, 4.468, -6.376], [-2.234, 6.702, -4.653], [-6.702, 6.702, -4.653], [-2.234, 2.234, -4.653], [-4.468, 2.234, -2.929], [-4.468, 6.702, -2.929], [0.0, 2.234, -2.929], [-4.468, 4.468, -1.464], [0.0, 0.0, -1.464], [0.0, 4.468, -1.464], [-6.702, 4.468, 0.0], [2.234, 4.468, 0.0], [-2.234, 4.468, 0.0], [-2.234, 6.702, 1.724], [-6.702, 6.702, 1.724], [-2.234, 2.234, 1.724], [-4.468, 2.234, 3.447], [-4.468, 6.702, 3.447], [0.0, 2.234, 3.447], [-4.468, 4.468, 4.912], [0.0, 0.0, 4.912], [0.0, 4.468, 4.912], [-6.702, 4.468, 6.376], [2.234, 4.468, 6.376], [-2.234, 4.468, 6.376], [-2.311, 6.696, 8.092], [-6.807, 6.718, 8.151], [-2.05, 2.25, 8.088], [0.028, 6.624, 9.692], [-0.0, 2.03, 9.951], [-4.488, 6.703, 9.911], [-0.032, 4.369, 11.002], [-4.572, 4.319, 11.077], [-2.277, 4.537, 12.612], [2.162, 4.27, 12.854], [-6.57, 4.672, 12.907], [-4.23, 6.95, 12.973], [0.017, 4.616, 14.347], [-2.328, 2.004, 14.423], [-2.541, 7.786, 15.346], [1.717, 2.13, 15.369], [3.984, 4.443, 15.398], [-0.174, 6.826, 15.474], [-2.564, 4.589, 15.653], [-1.072, 2.108, 16.664], [-4.447, 6.725, 16.552], [0.285, 4.612, 16.866], [-5.354, 4.382, 16.842], [2.73, 4.134, 17.614], [-7.923, 4.654, 17.604], [-1.644, 6.458, 17.737], [-3.455, 2.523, 17.782], [0.7, 2.68, 18.451], [-1.474, 3.895, 18.573], [-3.698, 5.13, 18.587], [-5.961, 6.141, 18.603], [-4.05, 7.592, 19.561], [0.468, 5.244, 19.572], [-1.279, 1.376, 19.521], [-5.711, 3.682, 19.558], [2.314, 3.427, 20.347], [-2.139, 5.676, 20.429], [-7.624, 5.513, 20.388], [-3.117, 3.293, 20.395], [-4.879, 5.634, 21.78], [-0.394, 3.316, 21.774], [-0.4, 6.736, 21.762], [4.057, 4.475, 21.79], [-2.622, 7.86, 21.798], [1.811, 5.56, 21.766], [-3.139, 3.271, 23.135], [-7.586, 5.52, 23.181], [-2.135, 5.672, 23.122], [2.327, 3.443, 23.172], [-5.725, 3.692, 24.026], [-1.27, 1.377, 24.016], [-4.006, 7.574, 24.045], [0.471, 5.275, 24.0]]}}, {"contact_face": "(211)", "contact_strains_percent": [1.4, -5.9], "area_angstrom2": 59.9, "formula": "Cd12Er8Te27Zn62", "electron_barrier_eV": 0.42, "hole_barrier_eV": 1.06, "interface_energy_J_per_m2": 0.72, "rough_electron_barriers_at_the_semiconductors_upper_and_lower_faces_from_the_field_in_its_middle_eV": [1.03, -0.19], "k_mesh": [4, 4, 1], "largest_force_eV_per_angstrom": 0.096, "relaxation_settled": true, "thickest_mixed_layer_angstrom": 1.6, "contact_atoms": 58, "contact_atoms_over_3.6_angstrom_from_the_semiconductors": 44, "structure_from_the_learned_potential": {"lattice_angstrom": [[4.468, 4.468, 0.0], [-8.936, 4.468, 0.0], [-0.736, -0.725, 43.308]], "species": ["Zn", "Zn", "Zn", "Zn", "Zn", "Zn", "Zn", "Zn", "Zn", "Zn", "Zn", "Er", "Zn", "Zn", "Er", "Er", "Te", "Te", "Te", "Cd", "Cd", "Cd", "Te", "Te", "Te", "Zn", "Zn", "Zn", "Te", "Te", "Te", "Cd", "Cd", "Cd", "Te", "Te", "Te", "Zn", "Zn", "Zn", "Te", "Te", "Te", "Cd", "Cd", "Cd", "Te", "Te", "Te", "Zn", "Zn", "Zn", "Te", "Te", "Te", "Cd", "Cd", "Cd", "Te", "Te", "Te", "Zn", "Zn", "Te", "Te", "Te", "Er", "Zn", "Zn", "Er", "Zn", "Zn", "Zn", "Zn", "Zn", "Zn", "Zn", "Zn", "Zn", "Zn", "Zn", "Er", "Zn", "Zn", "Zn", "Zn", "Zn", "Zn", "Zn", "Zn", "Zn", "Zn", "Zn", "Zn", "Er", "Zn", "Zn", "Zn", "Zn", "Zn", "Zn", "Zn", "Zn", "Zn", "Zn", "Zn", "Zn", "Er", "Zn"], "cartesian_positions_angstrom": [[0.032, 3.838, -18.647], [-2.11, 2.688, -18.047], [-0.154, 6.443, -18.047], [-6.076, 5.181, -17.424], [1.757, 4.851, -17.157], [-2.884, 6.805, -16.994], [-3.716, 4.386, -17.081], [-5.226, 7.8, -16.638], [-0.855, 1.574, -16.016], [1.437, 2.517, -16.076], [-7.751, 4.48, -15.592], [-0.964, 4.604, -15.766], [-5.492, 3.131, -15.665], [-3.159, 2.4, -15.454], [-4.569, 5.756, -14.592], [-0.007, 2.07, -13.274], [2.18, 4.376, -12.887], [-2.236, 4.436, -12.871], [-6.715, 4.501, -12.718], [-2.479, 2.099, -11.044], [-2.169, 6.624, -11.05], [-6.555, 6.811, -10.88], [-0.062, 2.234, -9.431], [-4.365, 6.713, -9.26], [-0.049, 6.71, -9.234], [-4.463, 4.496, -7.775], [0.004, 0.048, -7.831], [-0.003, 4.424, -7.826], [-6.702, 4.468, -6.376], [2.234, 4.468, -6.376], [-2.234, 4.468, -6.376], [-2.234, 6.702, -4.653], [-6.702, 6.702, -4.653], [-2.234, 2.234, -4.653], [-4.468, 2.234, -2.929], [-4.468, 6.702, -2.929], [0.0, 2.234, -2.929], [-4.468, 4.468, -1.464], [0.0, 0.0, -1.464], [0.0, 4.468, -1.464], [-6.702, 4.468, 0.0], [2.234, 4.468, 0.0], [-2.234, 4.468, 0.0], [-2.234, 6.702, 1.724], [-6.702, 6.702, 1.724], [-2.234, 2.234, 1.724], [-4.468, 2.234, 3.447], [-4.468, 6.702, 3.447], [0.0, 2.234, 3.447], [-4.468, 4.468, 4.912], [0.0, 0.0, 4.912], [0.0, 4.468, 4.912], [-6.702, 4.468, 6.376], [2.234, 4.468, 6.376], [-2.234, 4.468, 6.376], [-2.008, 6.712, 8.089], [-6.809, 6.704, 8.081], [-2.306, 2.248, 8.132], [-4.445, 6.553, 9.599], [0.059, 6.528, 9.939], [-0.045, 2.172, 9.924], [-4.409, 8.711, 10.96], [-4.348, 4.376, 11.074], [-2.055, 4.782, 12.443], [2.467, 4.098, 12.758], [-6.715, 4.478, 12.636], [-0.325, 2.356, 13.03], [-2.015, 7.093, 14.548], [-3.322, 4.69, 14.678], [-6.079, 6.26, 15.002], [2.25, 5.057, 15.203], [0.481, 3.564, 15.828], [-2.022, 2.961, 15.93], [-0.003, 1.198, 16.145], [-4.641, 3.348, 16.251], [-3.433, 6.385, 16.463], [-7.052, 4.24, 17.177], [-1.056, 5.43, 16.527], [-5.139, 8.042, 17.267], [-7.302, 6.756, 17.896], [-5.094, 5.499, 18.134], [1.563, 5.436, 18.1], [-0.651, 3.206, 18.13], [-2.983, 4.146, 18.164], [-0.68, 7.521, 18.832], [-3.202, 7.007, 19.076], [-0.137, 0.86, 19.224], [-1.263, 5.229, 19.643], [-5.698, 7.455, 19.72], [-6.755, 5.087, 20.112], [0.752, 3.549, 20.372], [-1.752, 2.874, 20.363], [0.542, 6.271, 21.001], [2.71, 4.964, 21.281], [-4.001, 4.967, 21.263], [-1.764, 7.201, 21.268], [-4.071, 8.135, 21.525], [-6.253, 7.039, 22.178], [0.175, 1.951, 22.243], [-1.228, 4.844, 22.372], [-6.775, 4.691, 22.91], [-2.314, 2.466, 22.811], [1.073, 4.554, 23.303], [-0.324, 7.465, 23.481], [-2.816, 6.885, 23.774], [-5.01, 5.797, 24.237], [-2.872, 4.43, 24.35], [-5.101, 8.944, 24.406], [-7.349, 6.656, 24.508]]}, "structure_relaxed_in_r2scan": {"lattice_angstrom": [[4.468, 4.468, 0.0], [-8.936, 4.468, 0.0], [-0.733, -0.688, 43.235]], "species": ["Zn", "Zn", "Zn", "Zn", "Zn", "Zn", "Zn", "Zn", "Zn", "Zn", "Zn", "Er", "Zn", "Zn", "Er", "Er", "Te", "Te", "Te", "Cd", "Cd", "Cd", "Te", "Te", "Te", "Zn", "Zn", "Zn", "Te", "Te", "Te", "Cd", "Cd", "Cd", "Te", "Te", "Te", "Zn", "Zn", "Zn", "Te", "Te", "Te", "Cd", "Cd", "Cd", "Te", "Te", "Te", "Zn", "Zn", "Zn", "Te", "Te", "Te", "Cd", "Cd", "Cd", "Te", "Te", "Te", "Zn", "Zn", "Te", "Te", "Te", "Er", "Zn", "Zn", "Er", "Zn", "Zn", "Zn", "Zn", "Zn", "Zn", "Zn", "Zn", "Zn", "Zn", "Zn", "Er", "Zn", "Zn", "Zn", "Zn", "Zn", "Zn", "Zn", "Zn", "Zn", "Zn", "Zn", "Zn", "Er", "Zn", "Zn", "Zn", "Zn", "Zn", "Zn", "Zn", "Zn", "Zn", "Zn", "Zn", "Zn", "Er", "Zn"], "cartesian_positions_angstrom": [[0.031, 3.78, -18.601], [-2.096, 2.655, -18.009], [-0.158, 6.42, -18.003], [-6.079, 5.11, -17.42], [1.764, 4.833, -17.13], [-2.855, 6.811, -16.99], [-3.694, 4.382, -17.078], [-5.215, 7.787, -16.549], [-0.836, 1.572, -15.996], [1.439, 2.525, -16.072], [-7.738, 4.464, -15.567], [-0.97, 4.591, -15.784], [-5.456, 3.1, -15.696], [-3.144, 2.377, -15.472], [-4.563, 5.66, -14.652], [-0.009, 2.104, -13.337], [2.196, 4.396, -12.898], [-2.196, 4.471, -12.88], [-6.737, 4.55, -12.775], [-2.47, 2.114, -11.078], [-2.17, 6.657, -11.081], [-6.59, 6.84, -10.896], [-0.08, 2.247, -9.401], [-4.372, 6.72, -9.269], [-0.047, 6.726, -9.241], [-4.466, 4.504, -7.797], [0.002, 0.05, -7.846], [-0.007, 4.435, -7.841], [-6.702, 4.468, -6.376], [2.234, 4.468, -6.376], [-2.234, 4.468, -6.376], [-2.234, 6.702, -4.653], [-6.702, 6.702, -4.653], [-2.234, 2.234, -4.653], [-4.468, 2.234, -2.929], [-4.468, 6.702, -2.929], [0.0, 2.234, -2.929], [-4.468, 4.468, -1.464], [0.0, 0.0, -1.464], [0.0, 4.468, -1.464], [-6.702, 4.468, 0.0], [2.234, 4.468, 0.0], [-2.234, 4.468, 0.0], [-2.234, 6.702, 1.724], [-6.702, 6.702, 1.724], [-2.234, 2.234, 1.724], [-4.468, 2.234, 3.447], [-4.468, 6.702, 3.447], [0.0, 2.234, 3.447], [-4.468, 4.468, 4.912], [0.0, 0.0, 4.912], [0.0, 4.468, 4.912], [-6.702, 4.468, 6.376], [2.234, 4.468, 6.376], [-2.234, 4.468, 6.376], [-2.05, 6.712, 8.1], [-6.815, 6.703, 8.106], [-2.293, 2.25, 8.156], [-4.46, 6.548, 9.624], [0.033, 6.491, 9.893], [-0.035, 2.154, 9.947], [-4.424, 8.697, 11.018], [-4.363, 4.324, 11.058], [-2.079, 4.666, 12.374], [2.429, 4.113, 12.815], [-6.726, 4.46, 12.654], [-0.358, 2.348, 13.103], [-2.089, 7.311, 14.742], [-3.264, 4.738, 14.614], [-6.105, 6.261, 15.013], [2.293, 5.073, 15.242], [0.504, 3.6, 15.845], [-2.02, 3.003, 15.949], [0.012, 1.244, 16.189], [-4.604, 3.441, 16.304], [-3.51, 6.273, 16.453], [-7.047, 4.2, 17.125], [-1.056, 5.47, 16.559], [-5.128, 8.018, 17.251], [-7.286, 6.774, 17.886], [-5.116, 5.487, 18.161], [1.571, 5.434, 18.092], [-0.639, 3.2, 18.122], [-2.962, 4.161, 18.195], [-0.632, 7.541, 18.911], [-3.187, 6.965, 19.06], [-0.142, 0.856, 19.221], [-1.247, 5.219, 19.655], [-5.691, 7.437, 19.723], [-6.742, 5.06, 20.11], [0.753, 3.55, 20.353], [-1.78, 2.861, 20.305], [0.546, 6.28, 20.992], [2.706, 4.955, 21.26], [-3.994, 4.98, 21.269], [-1.765, 7.213, 21.232], [-4.074, 8.127, 21.519], [-6.256, 7.051, 22.201], [0.191, 1.912, 22.226], [-1.222, 4.902, 22.386], [-6.769, 4.688, 22.917], [-2.283, 2.471, 22.767], [1.098, 4.554, 23.325], [-0.311, 7.461, 23.422], [-2.837, 6.855, 23.653], [-5.006, 5.79, 24.223], [-2.851, 4.429, 24.3], [-5.086, 8.929, 24.4], [-7.35, 6.645, 24.527]]}}], "notes_on_the_results": {"notes": ["at electron barriers under 0.16 eV the Fermi level is inside r²SCAN's own conduction band, whose electrons may hold the barrier up", "in 1 of its 2 cells the two crystals have mixed, so the interface isn't abrupt: the barrier there is that of the mixed layer found, and not of the contact's own crystal and face, and the interface energy includes the heat of that reaction, as far as this thin cell and short search let it go", "the search could add or remove atoms at the chemical potentials given, as if from a reservoir, and the interface energy includes what that gained; had the two crystals been their only source, with pure elements left over or the alloy's proportions shifted, the same cells would give 1.41 J/m², or less if those elements reacted in turn", "along (001) this ordered alloy is a stack of pure planes, and the search tried only three of each face's four endings, so which parent compound's layer meets the contact, and a surplus of up to a plane, may come from that limit or from only a slight preference"]}, "run_times": ["structure search with the learned potential PET-MAD, 2 runs (109 to 111 atoms): 640 to 743 s each on 16 vCPUs (AMD EPYC).", "r²SCAN relaxation in our DFT code, 2 runs (109 to 111 atoms): 125 to 127 s each on 16 vCPUs (AMD EPYC).", "r²SCAN single point in our DFT code (111 atoms): 900 s on 16 vCPUs (AMD EPYC).", "r²SCAN single point in our DFT code (109 atoms): 258 s on 16 vCPUs (Intel Xeon)."]}